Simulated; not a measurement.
{"formula": "BaBiP", "space_group": "Cmcm", "property": "orbital make-up of the electronic states", "method": {"name": "r²SCAN+rVV10, with Löwdin's projections of the states", "program": "our DFT code", "known_error": "In our tests on 61 crystals, our DFT code and VASP agreed within 0.05 eV on a centre and 1 point on a share nine times in ten, but another choice of orbitals often changes a share by 10 to 60% of itself, and typically moves a centre by 0.1 eV, or by 0.3 for an early metal's d and 0.7 for a metal's p."}, "notes": ["Our DFT code projects the states on free atoms' orbitals, made orthogonal by Löwdin's method, and our own script averages over energy, so counts and shares are approximate.", "A shell's centre is the mean energy of the middle 80% of its filled states, over all its element's atoms, and its marks are the means around their 10% and 90% points. Its count includes its share of the bonds, so a formally empty shell has one too.", "Energies are from the Fermi level, and states are counted down to −17 eV. A shell may have gaps between its marks, so its centre is a mean and needn't be a level. Weight in a distant band can pull a mark far out, and the centre too.", "Densities of states are of both spins, and are converged to about 5%, except beside narrow peaks and in dips. Those at the Fermi level are averaged over about 0.1 eV, so beside a steep edge they take in its tail.", "The rest of the states lies in shells that aren't named, such as most elements' outer s, or in no orbital, as between the atoms. Most metals' empty p shells aren't projected on, so their neighbours' counts and shares take in part of that weight.", "The empty d shell of Ba is projected on for the shares, and not for the counts.", "The d shell of Ba is wide enough to take in part of the neighbours' states, so its weight at the Fermi level can be too high.", "These states are calculated without spin–orbit coupling, which would split Ba 5p and Bi 6p."], "structure": {"cell": {"a": 4.583, "b": 19.644, "c": 4.246}, "sites": [["Ba", "4c", 0, 0.0944, 0.25], ["Bi", "4c", 0, 0.7464, 0.25], ["P", "4c", 0, 0.473, 0.25]], "relaxed_in": "r²SCAN+rVV10", "starting_structure": "a calculated one from the Alexandria database"}, "values": {"filled_shells": {"Ba 5p": {"electrons_per_atom": 6.0, "centre_eV": -13.53, "lower_mark_eV": -14.0, "upper_mark_eV": -12.6}, "Bi 6s": {"electrons_per_atom": 1.8, "centre_eV": -10.53, "lower_mark_eV": -12.4, "upper_mark_eV": -6.7}, "Bi 6p": {"electrons_per_atom": 3.6, "centre_eV": -2.11, "lower_mark_eV": -6.4, "upper_mark_eV": -0.5}, "P 3p": {"electrons_per_atom": 4.1, "centre_eV": -2.82, "lower_mark_eV": -7.7, "upper_mark_eV": -0.9}}, "states_at_the_fermi_level_per_eV_per_atom": 0.41, "mean_states_per_eV_per_atom_in_ranges_from_the_fermi_level": {"−1.5 to 0 eV": 0.63, "−0.3 to 0 eV": 0.37, "0 to 0.3 eV": 0.32, "0 to 1.5 eV": 0.28}, "shares_at_the_fermi_level_percent": {"Bi 6p": 42, "P 3p": 27, "Ba 5d": 22, "Bi 6s": 3, "the rest": 6}, "states_at_the_fermi_level_per_eV_per_atom_of_its_element": {"Ba 5d": 0.27, "Bi 6s": 0.034, "Bi 6p": 0.52, "P 3p": 0.33}}, "ground_state": {"method": "r²SCAN+rVV10", "program": "our DFT code", "energy_above_hull_meV_per_atom": 51, "magnetic_order": "none"}, "notes_on_the_results": {"notes": ["Within 1.5 eV of the Fermi level the density of states, per eV and atom and averaged over about 0.1 eV, is highest (0.96) at −1.00 eV. Within 1.5 eV of the Fermi level it is lowest (0.19) at +0.70 eV."]}, "run_times": {"this_property": ["Our DFT code, r²SCAN+rVV10 single point with density of states, 2 runs (6 atoms, 576 k-points, 3,600-point k-mesh for the density of states): 20 to 39 s each on 16 vCPUs (AMD EPYC).", "Of these, the runs added for the analysis of the shells (methods run: r²SCAN+rVV10) used 10 vCPU-minutes.", "Of these, the runs added for the analysis of the Fermi level (methods run: r²SCAN+rVV10) used 5.3 vCPU-minutes.", "A calculation may also rest on runs that weren't added for it."]}}